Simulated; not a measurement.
{"formula": "Gd(IO3)3", "space_group": "P2_1/c", "property": "refractive index and optical absorption", "method": {"name": "r²SCAN by independent particles, moved to HSE06's gap, without excitons, local fields, phonons or spin–orbit coupling", "program": "dft", "known_error": "We have no test on magnets, and in our tests on 54 other crystals with direct gaps over 1.2 eV, it missed the refractive index measured below the gap by 3% on average."}, "notes": ["Spin–orbit coupling, which is left out, narrows the band gap by an estimated 0.09 eV, and may move the onsets by as much.", "The remaining notes are on the crystal's structure and ground state.", "The gap in r²SCAN is typically 20 to 30% too narrow, by our tests.", "r²SCAN can choose the wrong magnetic order, or give one to a crystal that really has none."], "caution": "The crystal's structure or ground state is in some doubt; see the notes after the results.", "structure": {"cell": {"a": 8.782, "b": 6.007, "c": 16.628, "beta": 114.61}, "sites": [["Gd", "4e", 0.1444, 0.2174, 0.102], ["I", "4e", 0.0744, 0.1858, 0.3545], ["I", "4e", 0.3574, 0.6458, 0.5216], ["I", "4e", 0.4182, 0.5964, 0.8012], ["O", "4e", 0.0579, 0.0565, 0.6924], ["O", "4e", 0.0923, 0.6081, 0.6697], ["O", "4e", 0.112, 0.1144, 0.4669], ["O", "4e", 0.1307, 0.6165, 0.4896], ["O", "4e", 0.3409, 0.588, 0.8869], ["O", "4e", 0.3429, 0.1771, 0.2557], ["O", "4e", 0.3552, 0.0733, 0.9435], ["O", "4e", 0.3653, 0.0087, 0.6352], ["O", "4e", 0.3973, 0.027, 0.1186]], "relaxed_in": "r²SCAN", "starting_structure": "a calculated one from the Materials Project"}, "values": {"refractive_index_at_long_wavelengths": 2.02, "electronic_permittivity": 4.06, "refractive_index_at_589_nm": 2.07, "refractive_index_at_589_nm_by_polarisation": {"along b": 2.02, "at 7° from c": 2.06, "nearly perpendicular to the bc plane": 2.13}, "birefringence_at_long_wavelengths": 0.102, "birefringence_at_589_nm": 0.113, "abbe_number": 28, "onset_of_direct_absorption_at_1_per_μm_eV": 5.06, "onset_above_band_gap_eV": 0.07, "onset_of_direct_absorption_at_10_per_μm_eV": 5.21, "direct_absorption_at_589_nm_per_μm": 0, "efficiency_of_an_ideal_solar_cell_0.5_μm_thick_by_direct_absorption_percent": 0.0}, "ground_state": {"method": "r²SCAN", "program": "dft", "energy_above_hull_meV_per_atom": 0, "magnetic_order": "ferromagnetic", "kind_of_order_is_decided_in_this_method": false}, "notes_on_the_results": {"notes": ["Every transition is moved up by 0.99 eV, which makes the least direct gap 4.99 eV, as in HSE06. That is also its band gap.", "The transition across r²SCAN's least direct gap, at Γ, is weak: its Kane energy 2|p|²/m is 0.89 eV, as a mean over polarisations. The first transition at that point whose mean Kane energy is 1 eV or more lies 0.23 eV higher.", "Some polarisation reaches 1 per μm at 5.01 eV, and at 5.17 eV all of them do, a spread of 0.15 eV. The first polarisation lies at 20° from c and the last along b, 90° apart.", "Up to 12 eV, the mean ε₂, smoothed by 0.1 eV, has a peak of 5.4 at 6.1 eV.", "In a magnet one shift for all transitions is crude, and those within an ion's own shell, which colour many such crystals, are missing. Local fields, which are strong in a molecule or a molecular ion, would lower the index most along its bonds, and can halve the birefringence. If p, d or f levels of I form a band edge, spin–orbit coupling mixes them, which can brighten a weak or forbidden transition, though not one that parity forbids, and can shrink the spread between polarisations. r²SCAN misplaces the f levels of Gd, so the transitions from or to them are unreliable.", "The onsets share the error of HSE06's gap. In our tests on crystals other than halides to which it gave 4 to 6 eV, HSE06 missed 14 measured band gaps by 0.4 eV on average, nearly always too narrow, and 28 edges of absorption by as much, either way.", "The remaining notes are on the crystal's structure and ground state.", "The magnetic order is undecided, since the lowest states are too close to rank with confidence."]}, "run_times": {"this_property": ["HSE06 single point with band energies (52 atoms, 9 k-points, bands at 9 k-points, spin-polarised): 3.0 min on 32 vCPUs (Intel Xeon).", "r²SCAN single point with independent-particle optics (52 atoms, 48 k-points, 24-point k-mesh for the optics, 473 bands, k·p interpolation between the k-points, spin-polarised): 6.8 min on 16 vCPUs (Intel Xeon).", "r²SCAN single point with independent-particle optics (52 atoms, 48 k-points, 1 k-point for the optics, 141 empty bands, spin-polarised): 6.4 min on 16 vCPUs (Intel Xeon).", "Together these used 5.1 vCPU-hours."]}}